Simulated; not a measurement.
{"formula": "ZnSnSb1.5P0.5", "space_group": "I-42d", "property": "random alloy", "of": {"alloy": "ZnSn(Sb1-xPx)2", "x": 0.25}, "method": {"name": "r²SCAN+rVV10 on a special quasirandom cell of 96 atoms, at 0 K and without the entropy of mixing; the gap is HSE06's without spin–orbit coupling, self-consistent on one k-point, plus what a dense mesh adds in the end members, and with degenerate band edges averaged", "program": "The DFT code, and icet 4.0 for the arrangement", "known_error": "In our tests on 14 alloys of tetrahedral semiconductors, the gap (with spin–orbit coupling, where that was calculated) was on average 0.2 eV narrower than the measured one (mostly at low temperature); and outside the nitrides the bowing was on average 0.1 eV off, and usually too small."}, "notes": ["The distances are means over each shared site's 4 nearest atoms.", "Coordinates of k are in the reciprocal axes of the conventional cell."], "structure": {"cell": {"a": 6.113, "c": 12.266}, "sites": [["Zn", "4a", 0, 0, 0], ["Sn", "4b", 0, 0, 0.5], [{"Sb": 0.75, "P": 0.25}, "8d", 0.2237, 0.25, 0.125]], "relaxed_in": "r²SCAN+rVV10", "starting_structure": "one between the relaxed ZnSnSb2 and ZnSnP2, both begun in the structure of ZnSnSb2, which is a calculated one from the Materials Project"}, "values": {"band_gap_eV": 0.52, "band_gap_with_spin_orbit_eV": 0.39, "gap_type": "direct", "valence_top_at": "Γ", "conduction_bottom_at": "Γ", "gaps_to_the_conduction_edge_at_other_points_eV": {"zone-boundary point k = (0.5, 0.5, 0)": 0.91, "zone-boundary point k = (0, 0, 1)": 1.1}, "bowing_at_this_x_eV": 1.84, "bowing_with_spin_orbit_eV": 1.71, "end_members_gaps_in_this_structure_eV": {"ZnSnSb2": 0.58, "ZnSnP2": 1.73}, "mixing_energy_meV_per_atom": 28.3, "interaction_parameter_eV_per_shared_site": 0.302, "formation_energy_eV_per_atom": -0.1, "density_g_per_cm3": 5.54, "volume_Å3_per_atom": 28.65, "volume_above_vegards_law_percent": -0.2, "mean_nearest_neighbour_distances_Å": {"Zn–Sb": 2.63, "Zn–P": 2.4, "Sn–Sb": 2.81, "Sn–P": 2.58}}, "ground_state": {"method": "r²SCAN+rVV10", "program": "dft", "energy_above_hull_meV_per_atom": 28}, "notes_on_the_results": {"notes": ["The gap with spin–orbit coupling is HSE06's, less the 0.13 eV that the coupling takes from r²SCAN+rVV10's gap in this cell.", "The structure is the supercell's average, in ZnSnSb2's symmetry, and the atoms lie up to 0.39 Å from its sites. A learned potential took the relaxation's first steps, and DFT finished it.", "The formation energy is relative to hcp Zn, grey Sn, black P (measured enthalpies usually start from red P or else from white P, which lies higher) and rhombohedral Sb."]}, "run_times": {"this_property": ["r²SCAN+rVV10 single point, 6 runs (8 atoms): from 6 s (75 k-points, light settings) to 13 s (6×6×6 k-mesh) on 4 vCPUs (AMD EPYC), summing to 54 s.", "r²SCAN+rVV10 relaxation (8 atoms, 75 k-points, 5 steps): 12 s on 4 vCPUs (AMD EPYC).", "r²SCAN+rVV10 single point with band energies, 4 runs (8 atoms, 5×5×5 k-mesh): from 10 s (bands at 10 k-points) to 19 s (bands at 61 k-points) on 4 vCPUs (AMD EPYC), summing to 50 s.", "r²SCAN+rVV10+SOC single point with band energies (8 atoms, 75 k-points, bands at 8 k-points): 11 s on 16 vCPUs (AMD EPYC).", "r²SCAN+rVV10+SOC single point with density of states (8 atoms, 75 k-points, 600-point k-mesh for the density of states): 2.5 min on 4 vCPUs (Intel Xeon 6975P-C).", "The learned potential PET-MAD, first guess at the structure, which DFT may not use (8 atoms): 8 s on 4 vCPUs (AMD EPYC).", "r²SCAN+rVV10 single point, 4 runs (8 atoms): from 10 s (75 k-points, spin-polarised) to 18 s (96 k-points) on 4 vCPUs (AMD EPYC), summing to 51 s.", "r²SCAN+rVV10 relaxation (8 atoms, 75 k-points, 5 steps): 12 s on 4 vCPUs (AMD EPYC).", "r²SCAN+rVV10 relaxation (96 atoms, 2×2×2 k-mesh, 5 steps): 2.4 min on 16 vCPUs (AMD EPYC).", "r²SCAN+rVV10 single point with band energies, 4 runs (8 atoms): from 5 s (75 k-points, bands at 16 k-points) to 11 s (12 k-points, bands at 4 k-points) on 4 vCPUs (AMD EPYC), summing to 36 s.", "r²SCAN+rVV10 single point with band energies (96 atoms, 1 k-point, bands at 4 k-points): 43 s on 16 vCPUs (AMD EPYC).", "The learned potential PET-MAD, relaxations of the shaken end members, with the choice of their supercell (96 atoms): 1.7 min on 4 vCPUs (AMD EPYC).", "HSE06 single point with band energies, 4 runs (8 atoms, bands at 4 k-points): from 14 s to 25 s (both of those: 12 k-points) on 16 vCPUs (AMD EPYC), summing to 80 s.", "icet and the learned potential PET-MAD, search for a special quasirandom structure, and its relaxation to start DFT from (96 atoms): 54 s on 4 vCPUs (AMD EPYC).", "r²SCAN+rVV10+SOC single point with band energies, 2 runs (8 atoms, 12 k-points, bands at 4 k-points): 18 to 32 s each on 4 vCPUs (AMD EPYC).", "r²SCAN+rVV10+SOC single point with band energies (96 atoms, 1 k-point, bands at 1 k-point): 2.0 min on 16 vCPUs (AMD EPYC).", "HSE06 single point with unfolded bands (96 atoms, 1 k-point, bands at 3 k-points): 54 min on 32 vCPUs (AMD EPYC).", "Together these used 31 vCPU-hours.", "Of these, the runs added for a random alloy's supercell (methods run: r²SCAN+rVV10, a learned potential, HSE06, r²SCAN+rVV10+SOC) used 31 vCPU-hours.", "A calculation may also rest on runs that weren't added for it.", "Its runs, timed or not, include those on its pure end members."]}}